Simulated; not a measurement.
{"material": "amorphous Cu₅₁La₄₉", "nominal_atomic_percent": {"Cu": 51.0, "La": 49.0}, "how_its_cells_were_made": "The learned potential PET-MAD-S 1.6 cooled 6 melts of about 100 atoms (starting temperature 1300 to 1500 K) at 10 to 11 K/ps, with its pressure corrected to DFT's, to 45% of their starting temperature, and then to 300 K in a few ps. VASP, in r²SCAN at one k-point, without spin, then relaxed each glass's atoms and volume at 0 K. So fast a quench leaves more disorder than a real glass has, and the composition may really crystallise or unmix.", "cells": 6, "density": {"method": "The volume that VASP's r²SCAN gave after the learned potential's quench.", "known_error": "Against 31 measured amorphous metals it was 3% high on average, and its root-mean-square error in a change was 9%.", "g_per_cm3": 6.87}, "resistivity": {"method": "Calculated by the Kubo–Greenwood formula, in r²SCAN without spin, by our plane-wave PAW DFT code, at 500 eV on a shifted 3×3×3 mesh. The formula's delta function is broadened to a half-width of 0.1 eV at 1/e of its height. The cells' conductivities are averaged over the axes and then over the cells. The structure is VASP's relaxed one, with no thermal motion, so the temperature enters only by the Fermi function. Spin–orbit coupling, localisation beyond the cell, and a real sample's impurities, voids and surfaces are left out.", "known_error": "It narrowly missed our bar on 93 measured amorphous metals with under 40% of Mn, Fe and Co. It was about 10% low on average, and the root-mean-square error of the logarithm was 26% (32% among films), against 53% for one constant. By a split made afterwards, the 71 that are based on transition metals give 21% against 28%, with 83% of clearly different pairs in the right order, where our bar is 85%. All ten that measure over 300 µΩ cm came out at 0.4 to 0.7 of that. Only one of the 93 held nitrogen, and none was a boride or phosphide of an early transition metal.", "numerical_tests": "In tests on other cells, a 4×4×4 mesh moved seven resistivities by −2 to +7%. In PBEsol, 200 atoms moved three glasses' by about 1%, and raised a better conductor's by 19%. Our own sum on VASP's matrix elements agreed within 3% in three cells, in r²SCAN and PBEsol.", "at_300_k_microohm_cm": 141.0, "its_standard_error_over_the_cells": 3.0, "by_cell_microohm_cm": {"1": 142.0, "2": 138.0, "3": 149.0, "4": 133.0, "5": 152.0, "6": 132.0}, "at_other_broadenings_microohm_cm": {"0.05 eV": 147.0, "0.2 eV": 141.0, "0.4 eV": 141.0}, "notes_on_the_results": {"cautions": ["Among the checked alloys that were calculated at 100 to 200 µΩ cm, one constant did as well as this method (22%), so a small difference from another such alloy may not be real."]}}, "thermal_conductivity": {"method": "The electrons' part is from the same Kubo–Greenwood sums, in r²SCAN without spin, by our plane-wave PAW DFT code. The vibrations' part is by the harmonic theory of Allen and Feldman, in r²SCAN without spin, by our plane-wave PAW DFT code. That relaxed the atoms of cells 1 and 2 again, and found the force constants by perturbation theory, at 500 eV and Γ with the levels smeared by 0.2 eV. They were interpolated to 4×4×4 wavevectors, and the theory's delta function was given a standard deviation of 0.31 meV. The structure is frozen at every temperature. Anharmonicity and the long free paths of sound waves are left out.", "known_error": "It failed our check on 17 totals from laboratories, with a root-mean-square error of the logarithm of 44%, against 42% for a guess from one resistivity for all. Without one paper's three Fe–Sn films, whose values are indirect, those are 27 and 39%. By a split made afterwards, the seven non-magnetic ones, all bulk glasses of Zr or Pd, give 9 and 15%, but are too few to judge by. The electrons' part has the resistivity's error. In five non-magnetic glasses the vibrations' part was 0.4 to 0.8 of what the measured total leaves after the Wiedemann–Franz law. Only room temperature was compared.", "total_at_300_k_w_per_m_k": 5.51, "electrons_part_at_300_k_w_per_m_k": 5.22, "their_lorenz_number_v2_per_k2": 2.45e-08, "vibrations_part_at_300_k_w_per_m_k": 0.29, "total_by_temperature_w_per_m_k": {"100 K": 2.0, "150 K": 2.89, "200 K": 3.77, "250 K": 4.64, "300 K": 5.51, "400 K": 7.24, "500 K": 8.96, "600 K": 10.7}}, "thermopower": {"method": "The same Kubo–Greenwood sums, in r²SCAN without spin, by our plane-wave PAW DFT code.", "known_error": "It isn't converged in the mesh or the broadening, and halving or doubling that flipped its sign in about a third of 270 alloys. In three papers' nine glasses, eight of them based on Ca or Ga, its sign was right, and its root-mean-square error was 4 µV/K, against 6 for guessing zero. It didn't follow their changes with composition.", "at_300_k_microvolt_per_k": 1.1, "its_standard_error_over_the_cells": 1.0, "at_other_broadenings_microvolt_per_k": {"0.05 eV": 2.1, "0.2 eV": -0.6}}, "density_of_states": {"method": "Our sums over the same levels, in r²SCAN without spin, by our plane-wave PAW DFT code, each broadened by exp(−x²/s²) with s = 0.15 eV, and counting both spins.", "known_error": "It wasn't checked against measurements. A measured Sommerfeld coefficient is larger than the bare one, by the electrons' coupling to vibrations and spins.", "at_the_fermi_level_per_ev_and_atom": 0.88, "bare_sommerfeld_coefficient_mj_per_k2_and_mole_of_atoms": 2.1, "by_depth_below_the_fermi_level_per_ev_and_atom": {"0.5 eV": 0.84, "1 eV": 0.66, "1.5 eV": 0.45, "2 eV": 0.47, "2.5 eV": 1.83, "3 eV": 3.75, "3.5 eV": 3.54, "4 eV": 1.32, "4.5 eV": 0.44, "5 eV": 0.19, "5.5 eV": 0.13, "6 eV": 0.07, "6.5 eV": 0.02, "7 eV": 0.0, "7.5 eV": 0.0, "8 eV": 0.0}}, "thermodynamics": {"method": "Our harmonic sums over the modes of cells 1 and 2, in r²SCAN without spin, by our plane-wave PAW DFT code, at constant volume and with no part for electrons or spins.", "known_error": "They weren't checked against measurements. They leave out anharmonicity, expansion, the glass transition and the configurational entropy.", "heat_capacity_j_per_g_k": {"100 K": 0.209, "150 K": 0.229, "200 K": 0.237, "250 K": 0.241, "300 K": 0.243, "400 K": 0.245, "500 K": 0.246, "600 K": 0.247}, "vibrational_entropy_at_300_k_j_per_k_and_mole_of_atoms": 47.8, "zero_point_energy_mev_per_atom": 17.8}, "run_times": ["r²SCAN ground state and Kubo–Greenwood sums in our DFT code, 6 runs (100 atoms): 665 to 886 s each on 16 vCPUs (AMD EPYC).", "r²SCAN relaxation, perturbation theory and Allen–Feldman sums in our DFT code, 2 runs (100 atoms): 4,325 to 5,244 s each on 16 vCPUs (AMD EPYC)."]}